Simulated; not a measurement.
{"formula": "Ru3RhAl4", "space_group": "I4/mmm", "property": "optical response and colour of a metal", "method": {"name": "r²SCAN", "program": "dft", "known_error": "In our tests on 21 metals, its reflectance near 633 nm missed the measured one by 4 percentage points in the median, but by 19 to 28 in copper, TiN and AuAl₂, and in an earlier test by 38 in VN."}, "notes": ["The spectrum is that of independent particles, without local fields or spin–orbit coupling. The free electrons' damping isn't calculated, but taken as 0.1 eV. The transitions between bands are smeared by 0.1 eV, and their lifetimes, which would smooth peaks and dips, are left out.", "A reflectance is a flat surface's at normal incidence, and the colour is that of its mirror reflection in daylight. They and ε are means over polarisations. The film is free-standing and has that mean ε, and the sunlight is AM1.5G. The sphere is far smaller than the wavelength, and a value for a range is a mean over photon energy. The dip is the lowest clear local minimum from 390 to 750 nm, and its place is only rough.", "The lowest plasmon is taken as the first energy at which ε₁ rises through zero with an ε₂ under 2, or under 5 if that zero is sharp. The strongest peak of energy loss can lie far higher. Over 8 eV ε₁ often grazes zero, so the plasmon can be many eV wide, and another zero could have counted. Its energy hasn't been tested against measurement."], "structure": {"cell": {"a": 4.21, "c": 11.943}, "sites": [["Ru", "2a", 0, 0, 0], ["Ru", "4e", 0, 0, 0.2493], ["Rh", "2b", 0, 0, 0.5], ["Al", "8g", 0, 0.5, 0.1254]], "relaxed_in": "r²SCAN", "starting_structure": "a guess, made by putting other elements into another crystal's structure, and relaxing or resizing it with learned potentials"}, "values": {"unscreened_plasma_energy_of_free_electrons_eV": 6.51, "least_unscreened_plasma_energy_over_polarisations_eV": 6.23, "polarisation_of_plasmon_and_onset": "none, as they are those of the mean ε", "lowest_plasmon_eV": 23.24, "interband_onset_eV": null, "reflectance_percent": {"450 nm": 39, "550 nm": 32, "633 nm": 33, "650 nm": 37}, "permittivity_at_633_nm": {"ε1": -0.25, "ε2": 5.5}, "dip_in_reflectance": {"wavelength_nm": 590, "reflectance_percent": 31}, "interband_ε2": {"0.5 eV": 51, "0.75 eV": 12, "1 eV": 5.3, "1.25 eV": 3.3, "1.5 eV": 2.7, "2 eV": 5.2, "3 eV": 11, "5 eV": 5.4}, "plasmonic_quality_−ε1/ε2_at_633_nm": 0.05, "colour_CIELAB": {"L*": 64, "a*": 3, "b*": -8, "C*": 8}, "sunlight_absorbed_by_an_opaque_piece_percent": 37, "daylight_through_a_10_nm_film_percent": 50, "width_of_hyperbolic_range_eV": 0.0, "absorption_of_a_small_sphere_in_water_um2_per_um3": {"400 to 700 nm": 22, "700 to 1350 nm": 8.4}, "mean_interband_ε2_from_800_to_2500_nm": 10}, "ground_state": {"method": "r²SCAN", "program": "dft", "energy_above_hull_meV_per_atom": 3, "magnetic_order": "none"}, "notes_on_the_results": {"notes": ["The free electrons' plasma energy is 6.51 eV (6.6 across c and 6.2 along c). The mean ε₁ first rises through zero at 1.98 eV, but with an ε₂ of 5.6 that is too damped to count as a plasmon. The lowest zero that is sharp, or has little loss, is the plasmon at 23.24 eV.", "Up to 8 eV, the mean ε₂ of the transitions between bands has local peaks of 11 at 2.9 eV and 10 at 7.0 eV. It is already over 1 at 0.3 eV, the lowest energy that is looked at, so no onset is given. A clear window, in which it stays under 1 just above the plasmon, is looked for only where the plasmon lies under 5 eV.", "At 633 nm, depending on the polarisation, it reflects 34% across c and 32% along c, a contrast of 2 points.", "Between 0.5 and 5 eV, a small sphere of it in water absorbs with its most prominent peak at 1.79 eV, where its cross-section for each volume is 44 μm² per μm³ and ε is −3.9 + 4.1i for the polarisation that absorbs most. By 5 eV that cross-section has risen further, to 75. The sphere's plasmon needs ε₁ near −3.5 and a small ε₂.", "From 4.35 eV to 4.42 eV, ε₁ is negative for one polarisation and positive for another, and that is the widest of several such stretches. But to count as hyperbolic it has to be larger in size than ε₂ in both, and no such range is 0.05 eV wide. Within that stretch it comes nearest at 4.38 eV, where ε is 0.20 + 8.9i across c and −0.22 + 9.4i along c."]}, "run_times": {"this_property": ["r²SCAN single point with independent-particle optics (8 atoms, 576 k-points, 94 bands, k·p interpolation between the k-points): 75 s on 4 vCPUs (AMD EPYC)."]}}